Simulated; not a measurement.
{"material": "amorphous InGaZnO₄", "defect": "interstitial H", "method": "These results are calculated by density functional theory, in the hybrid HSE06 unless a key names another functional. The film is modelled by 6 periodic cells, with no surface, which were chosen from 8 for a low energy and a wide gap. First the learned potential PET-MAD-S 1.6 quenched them from the melt at about 60 K/ps, with springs to keep hot anions from pairing. r²SCAN then aged each by keeping whichever of over 100 local disturbances lowered it, and r²SCAN+rVV10 relaxed it to zero stress. Plain r²SCAN then relaxed its atoms once more. Each site is a random hollow of a cell. The film only relaxes about the defect, and isn't melted or annealed with it, so an impurity that was there during growth may be bonded otherwise. The search can move the defect by a bond or more, and to another place at each charge. Our plane-wave PAW DFT code relaxed each charge at fixed volume and spin, first in r²SCAN (500 eV) from distorted starts and from the neighbouring charges' structures, and then in HSE06 (450 eV) from the best of those, at the k-point (¼, ¼, ¼), with Γ too for the band edges. Spin–orbit coupling and zero-point motion are left out. Charged cells have Kumagai and Oba's correction, and vertical levels that of Gake et al., both in our own code, with the film's dielectric constants from perturbation theory in r²SCAN, at Γ in one to three of its cells. A carrier that is trapped away from the defect gets a point charge of its own, even in a neutral cell. With a distant carrier the correction is rough, and can be off by more than the error stated below.", "known_error": "In our tests, mostly on vacancies, H and main-group guests in oxides and nitrides, a site's thermodynamic level in HSE06 moved by 0.05 eV in VASP at the same structures (root mean square), by 0.2 in a cell four times as large, and by 0.2 with 60% more starts, which moved a mean of six sites by 0.1. Most hardly moved, and a few by 1 eV or more. Those starts moved HSE06's vertical levels by 0.4 eV, and formation energies in both HSE06 and r²SCAN by 0.2, apart from two sites in Si₃N₄. Where we compared them, HSE06's gaps of such cells lay from about 1.5 eV under measured ones (SiO₂ and AlN) to about 1 over (Nb₂O₅), so whether a level near an edge is in a real film's gap isn't settled.", "check_against_measurements": "In HSE06, eleven vertical levels in amorphous oxides were 0.9 eV from measured absorption, photoemission and detrapping energies (root mean square), which misses our bar of 0.6, though an absorption also has the attraction that these leave out. The error in a change was 1.2 eV, against 2.1 for predicting none. HSE06's thermodynamic levels in two silicate glasses failed against redox potentials in melts: under 80% of pairs were in order, and changes were worse than predicting none. A melt compensates each charge and these cells don't, and the errors follow the defect's charge, by about 1 eV for each unit.", "definitions": "A level is the Fermi level at which two relaxed charges are equal in energy, whatever barrier lies between them. A vertical level keeps the atoms of its first charge, and has no attraction between electron and hole. Each method's edges are its own highest filled and lowest empty levels of the same cell with nothing added. They can be tail states, and they and the film's own traps can lie on the miscoordinated atoms that a fast quench leaves. U is the level at which a charge gains an electron less that at which it loses one. It is given only at sites where every carrier is on or beside the defect, so its mean needn't be the difference of the mean levels. A carrier counts as spread if under about half of it lies in a sphere of 15 atoms' volume. So small a cell can't hold a shallow, hydrogen-like state. A state with no unpaired electron is spin-restricted. Each method has its own state of each charge, which is the lowest that it found, except that one with a spread carrier has to be 0.7 eV lower to count, and one with a carrier trapped elsewhere 0.5 eV. Charges that weren't tried can be lower, as the film itself can trap further carriers. A bond is any contact within 0.45 Å of the covalent radii's sum that no third atom bridges at over 80°. But two cations, or two anions, that have two N or O neighbours in common count as bonded only if they share a filled orbital near the gap. Formation energies have the Fermi level at the method's own valence edge, and exchange atoms with H₂ molecules. They leave out what the glass itself gained, where undoing the defect shows a gain. An atom's spin or share is that in its Voronoi cell. Where a state lists contacts between the film's cations, two that have an N or O neighbour in common appear only if they share a filled orbital near the gap. A real bond can be missing from that list.", "charges_tried": ["+1", "0", "−1"], "site": "4 of 12", "place_angstrom": [3.42, 7.99, 3.94], "the_host_cells_atoms_by_number_of_bonds_in_r2scan": {"Ga": {"4": 9, "5": 5, "6": 1}, "In": {"5": 5, "6": 10}, "O": {"3": 24, "4": 36}, "Zn": {"4": 11, "5": 4}}, "structure_before_relaxing_made_from_the_r2scan_host": {"lattice_angstrom": [[10.903, -0.011, -0.027], [-0.012, 10.698, -0.102], [-0.027, -0.1, 10.955]], "positions_angstrom": {"Ga1": [5.69, 5.49, 4.15], "Ga2": [9.83, 1.01, 4.79], "Ga3": [9.52, 4.23, 11.1], "Ga4": [4.11, -0.54, 3.29], "Ga5": [3.78, 9.61, 0.17], "Ga6": [2.34, 6.7, 9.95], "Ga7": [9.78, 8.36, 5.24], "Ga8": [8.16, 7.44, -0.08], "Ga9": [10.02, 4.22, 5.88], "Ga10": [1.46, 1.82, 6.13], "Ga11": [1.55, 4.39, 7.52], "Ga12": [-0.01, 6.71, 0.47], "Ga13": [7.14, 2.9, 5.71], "Ga14": [5.01, 8.21, 5.47], "Ga15": [5.27, 1.11, 8.09], "In16": [8.59, 1.51, 8.51], "In17": [2.72, 9.09, 8.07], "In18": [6.26, 4.55, 12.26], "In19": [7.21, 10.22, 10.59], "In20": [3.75, 6.66, 1.92], "In21": [1.58, 0.93, 1.96], "In22": [7.14, 10.53, 5.3], "In23": [9.68, 1.56, 0.81], "In24": [7.26, 4.57, 8.95], "In25": [11.16, 9.44, 10.3], "In26": [0.88, 8.36, 2.6], "In27": [9.12, 5.59, 3.28], "In28": [4.13, 5.8, 7.1], "In29": [4.2, 4.17, -1.23], "In30": [3.87, 2.98, 3.33], "O31": [9.85, 7.59, 10.16], "O32": [3.21, 2.49, 10.66], "O33": [10.76, 5.06, 7.33], "O34": [8.02, 0.63, 1.49], "O35": [9.54, 3.87, 1.92], "O36": [7.96, 1.67, 4.49], "O37": [6.08, 3.6, 10.45], "O38": [9.01, 0.54, 6.68], "O39": [3.69, 0.23, 8.37], "O40": [5.23, 7.38, 3.78], "O41": [9.3, 10.7, 9.89], "O42": [10.69, 9.85, 1.39], "O43": [1.63, 2.57, 7.81], "O44": [3.7, 7.79, 6.78], "O45": [4.45, 4.93, 2.85], "O46": [3.91, 9.66, 4.97], "O47": [2.21, 10.51, 0.02], "O48": [7.72, 8.63, 1.25], "O49": [5.56, 3.63, 4.93], "O50": [2.52, 4.99, 6.0], "O51": [9.61, 8.48, 7.1], "O52": [2.04, 9.99, 3.12], "O53": [8.32, 4.37, 5.25], "O54": [5.74, 2.71, 2.07], "O55": [2.07, 6.73, 3.03], "O56": [0.3, 5.04, -0.19], "O57": [-0.04, 4.95, 4.36], "O58": [3.71, 8.11, 9.82], "O59": [3.05, 5.4, 11.16], "O60": [10.59, 1.43, 3.07], "O61": [8.25, 6.23, 7.98], "O62": [0.65, 8.06, 4.85], "O63": [8.11, 5.48, 10.88], "O64": [6.79, 0.59, 8.94], "O65": [1.24, 7.59, 8.7], "O66": [5.65, 6.68, 0.85], "O67": [0.68, 2.01, 0.3], "O68": [3.73, 1.06, 2.41], "O69": [1.96, 3.17, 2.44], "O70": [5.79, 6.15, 5.9], "O71": [6.55, 8.85, 6.33], "O72": [7.79, 3.18, 7.49], "O73": [5.41, 5.67, 8.77], "O74": [10.7, 2.55, 5.58], "O75": [2.7, 5.26, 8.66], "O76": [1.02, 10.36, 8.58], "O77": [4.71, 2.93, 8.02], "O78": [8.9, 2.84, 10.13], "O79": [7.13, 5.43, 2.98], "O80": [0.73, 0.15, 5.84], "O81": [7.06, 8.27, 9.62], "O82": [9.15, 9.87, 4.26], "O83": [2.93, 2.13, 5.09], "O84": [6.08, 10.27, 3.39], "O85": [8.66, 7.05, 4.75], "O86": [10.09, 7.01, 2.05], "O87": [5.94, 1.32, 6.31], "O88": [4.17, 8.82, 1.79], "O89": [1.47, 7.77, 0.44], "O90": [5.23, 10.69, 0.02], "Zn91": [7.69, 8.19, 7.76], "Zn92": [10.29, 6.86, 8.16], "Zn93": [1.55, 6.1, 4.72], "Zn94": [0.2, 3.35, 3.21], "Zn95": [1.78, 3.77, 0.58], "Zn96": [10.51, 10.23, 7.29], "Zn97": [5.43, 7.18, 9.97], "Zn98": [4.33, 2.7, 6.2], "Zn99": [8.96, 9.74, 2.29], "Zn100": [1.98, 9.57, 5.04], "Zn101": [7.74, 6.07, 6.13], "Zn102": [6.83, 1.35, 2.84], "Zn103": [2.18, 1.23, 9.48], "Zn104": [4.72, 1.74, 0.7], "Zn105": [6.16, 8.3, 2.34], "H106": [3.42, 7.99, 3.94]}}, "gap_in_hse06_ev": 2.78, "gap_in_r2scan_ev": 1.63, "levels": [{"charges": "+1/0", "above_valence_edge_in_hse06_ev": 3.79, "below_conduction_edge_in_hse06_ev": -1.01, "notes_on_hse06": ["Here it lies above the conduction edge, so charge 0 is at best metastable.", "Here the spin changes on the atoms beside the H, and hardly on the H itself."]}, {"charges": "0/−1", "above_valence_edge_in_hse06_ev": 3.01, "below_conduction_edge_in_hse06_ev": -0.22, "notes_on_hse06": ["Here it lies above the conduction edge, so charge −1 is at best metastable.", "Here the spin changes on the atoms beside the H, and hardly on the H itself."]}, {"charges": "+1/−1", "above_valence_edge_in_hse06_ev": 3.4, "below_conduction_edge_in_hse06_ev": -0.62, "above_valence_edge_in_r2scan_ev": 2.47, "notes_on_hse06": ["Here it lies above the conduction edge, so charge −1 is at best metastable."]}], "vertical_levels": [{"from_charge": "0", "to_charge": "+1", "above_valence_edge_in_hse06_ev": 2.11, "below_conduction_edge_in_hse06_ev": 0.67}, {"from_charge": "−1", "to_charge": "0", "above_valence_edge_in_hse06_ev": 1.95, "below_conduction_edge_in_hse06_ev": 0.83}], "u_by_charge_in_hse06_ev": {"0": -0.79}, "states_in_hse06": [{"charge": "+1", "unpaired_electrons": 0, "carriers": "on or beside the defect", "lowest_of_the_charges_tried_at_fermi_levels": "throughout the gap", "formation_energy_in_hse06_ev": -3.07, "formation_energy_in_r2scan_ev": -2.15, "correction_included_in_hse06_ev": 0.15, "bonds_of_the_added_H": "O at 0.97 Å", "other_minima": [{"uncorrected_energy_over_this_in_hse06_ev": 0.66, "unpaired_electrons": 0}], "unpaired_electrons_tried_in_either_method": [0], "starts": {"HSE06": 2, "r²SCAN": 20}, "largest_force_ev_per_angstrom": 0.042, "relaxed_positions_of_atoms_that_moved_over_0.15_angstrom": {"In20": [3.7, 6.59, 1.75], "In23": [9.59, 1.72, 0.88], "In25": [11.04, 9.67, 10.33], "O31": [9.95, 7.69, 10.24], "O55": [2.47, 6.97, 3.43], "O59": [3.1, 5.22, 11.13], "O86": [10.26, 6.91, 2.1], "O89": [1.74, 7.49, 0.73], "Zn93": [1.42, 6.14, 4.91], "Zn95": [1.76, 3.63, 0.49], "Zn103": [2.25, 1.19, 9.33], "H106": [3.17, 7.48, 3.88]}}, {"charge": "0", "unpaired_electrons": 1, "carriers": "on or beside the defect", "formation_energy_in_hse06_ev": 0.73, "bonds_of_the_added_H": "O at 0.96 Å", "shortest_new_or_shortened_unbridged_contacts_between_the_films_cations": ["In17–Zn100 at 2.97 Å"], "atoms_with_most_spin": [{"atom": "In17", "spin": 0.29, "from_the_added_atom_angstrom": 2.5, "bonds": "O at 2.12, O at 2.21, O at 2.25, O at 2.31, O at 2.42, Zn at 2.97 Å"}, {"atom": "Zn100", "spin": 0.12, "from_the_added_atom_angstrom": 2.7, "bonds": "O at 1.96, O at 1.98, O at 1.99, O at 2.05, In at 2.97 Å"}], "other_minima": [{"uncorrected_energy_over_this_in_hse06_ev": -0.5, "unpaired_electrons": 1, "carriers": "some spread over the cell"}, {"uncorrected_energy_over_this_in_hse06_ev": 0.16, "unpaired_electrons": 1, "carriers": "some trapped elsewhere in the film"}], "unpaired_electrons_tried_in_either_method": [1], "starts": {"HSE06": 4, "r²SCAN": 24}, "largest_force_ev_per_angstrom": 0.011, "relaxed_positions_of_atoms_that_moved_over_0.15_angstrom": {"Ga14": [5.11, 8.07, 5.43], "Ga15": [5.25, 1.24, 8.18], "In17": [2.65, 9.24, 8.01], "In28": [4.34, 5.37, 7.04], "O39": [3.67, 0.37, 8.47], "O44": [3.79, 7.49, 6.78], "O46": [3.91, 9.46, 4.99], "O64": [6.73, 0.75, 9.07], "O76": [0.92, 10.45, 8.67], "O77": [4.65, 3.11, 7.9], "O79": [7.18, 5.28, 2.95], "Zn98": [4.32, 2.46, 6.1], "H106": [2.94, 7.37, 6.33]}}, {"charge": "−1", "unpaired_electrons": 0, "formation_energy_in_hse06_ev": 3.73, "formation_energy_in_r2scan_ev": 2.79, "correction_included_in_hse06_ev": 0.08, "bonds_of_the_added_H": "O at 0.96 Å", "shortest_new_or_shortened_unbridged_contacts_between_the_films_cations": ["In17–Zn100 at 2.69 Å"], "other_minima": [{"uncorrected_energy_over_this_in_hse06_ev": 0.32, "unpaired_electrons": 0}], "unpaired_electrons_tried_in_either_method": [0], "starts": {"HSE06": 3, "r²SCAN": 16}, "largest_force_ev_per_angstrom": 0.03, "relaxed_positions_of_atoms_that_moved_over_0.15_angstrom": {"Ga1": [5.8, 5.4, 4.06], "Ga14": [5.14, 8.04, 5.39], "Ga15": [5.24, 1.31, 8.23], "In17": [2.59, 9.49, 7.85], "In28": [4.34, 5.32, 6.98], "O39": [3.68, 0.5, 8.63], "O40": [5.39, 7.29, 3.69], "O44": [3.93, 7.38, 6.69], "O46": [3.98, 9.44, 4.94], "O64": [6.72, 0.77, 9.09], "O65": [1.09, 7.68, 8.83], "O70": [5.91, 6.02, 5.81], "O76": [0.85, 10.57, 8.72], "O77": [4.63, 3.17, 7.86], "O79": [7.21, 5.24, 2.91], "O80": [0.56, 0.2, 5.78], "Zn98": [4.32, 2.41, 6.09], "Zn100": [1.96, 9.5, 5.24], "Zn103": [2.04, 1.34, 9.65], "Zn105": [6.16, 8.47, 2.36], "H106": [3.01, 7.61, 6.51]}}]}